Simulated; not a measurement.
{"film": "amorphous Ga–Zn oxide (Ga:Zn = 1:2)", "defect": "a proton", "series": "Protons in whole cells of amorphous In–Ga–Zn oxides, from film to film", "method": "Plane-wave PAW DFT in our DFT code, at the one k-point (¼, ¼, ¼) and at the film's own fixed lattice. r²SCAN found the structures, with the middle of a smooth cutoff at 330 eV in the searches and then at 540 eV. HSE06, DD-PBE0 and HISS are single points at those structures, at 510 eV. DD-PBE0 has 1/ε∞ = 0.302 of exact exchange, by the film's calculated ε∞, and HISS is a double range-separated hybrid. An even number of electrons was relaxed without spin, and then tested for a lower magnetic state in r²SCAN, but not in the hybrids. \"HSE06, relaxed\" has each structure converged again in HSE06. The search alone was at the k-point (½, ½, ½). A site is named by the metals about its O in the perfect film. The proton was relaxed from three starts on every O, and from more on the lower ones, with no anneal of the film. The hydride was relaxed in holes throughout the cell, and again about the lowest. A minimum or a hop wasn't kept if its atoms that move over 0.5 Å are 20 or more, and form a chain across the cell, and so join their own images. A glass can relax for good when it's disturbed. So at low or limiting minima the defect was undone and the film relaxed, and any gain of over 0.05 eV was added back there, and at each minimum that is nearer to that film than to the first. That test can miss a gain, so a low site may still owe some of its depth to one. It can also find a gain that a form hadn't taken, which puts that form too high. H⁻ was also searched at a few single sites of the same cell, at (¼, ¼, ¼) and with its hops. The lowest of those forms count too where, after tests for a chain and for a gain, they lie clearly under the others in r²SCAN or in a hybrid's single point. At −1, H was also searched throughout the cell as a hydroxyl beside two electrons that metals trap, mostly by drawing two metals together as the O between them made way. That search was at (¼, ¼, ¼), and passed over any form whose undoing left the glass itself lower. Each such form has its own correction for images. It had no hops, so how fast it arises is unknown. Hops between those minima were then tried in rounds, the likeliest to carry the flow first, by nudged elastic bands or from guessed saddles, and each saddle was converged and relaxed down both sides. It gets the lesser of their gains, and lies no lower than either. A converged elastic band also joins its own ends, at its top, and a low one that failed to was run longer, with twice the images. A band can step over a narrow saddle or a gain, or pass through a minimum or a hop that spans the cell, and so may join its ends too low. The search paired only minima whose O lie within 3.5 Å in the perfect film, and tried at most two hops between two O. But the film can shift two O together, so a last stage also allowed pairs whose O lie further apart, and any hop that was guessed to be low. It tried those that were likely to lower the way across, in up to six rounds. The long-range barrier is the top of the lowest way that was found from a site to its own periodic image, over the cell's lowest site, without the zero-point energy. The diffusivity D is that of one defect in equilibrium on the whole periodic network, as the mean of three axes. The search aims at the lowest way in any direction, so D is often that of one channel, which repeats from cell to cell. Rates are from harmonic transition-state theory with quantum modes and no thermal expansion, times Skodje and Truhlar's tunnelling factor for a parabolic barrier. A prefactor is one saddle's rate divided by exp(−barrier/kT), so it includes the zero-point energy, which the barrier leaves out. Every method's rate has r²SCAN's prefactor, in which any other mode within 15 cm⁻¹ of zero counts as 15. The modes are the whole cell's, at the search's settings. A site's share of the time includes its vibrations' free energy, and a rate from the lowest site counts only for that site's share. Only the sites and saddles that matter most were converged at 540 eV, and have their own hybrids and modes. The rest keep the search's energies, moved as those moved on average, though a hybrid can reorder them by a few tenths of an eV. A linear fit of ours, of the hybrids' energies to interatomic distances, then picked any further minima of charge +1 that a hybrid might put under the lowest, and up to three of those were converged too. One was passed over if it lay in another relaxed film, or if its own or a neighbour's undoing showed a gain in r²SCAN, or by that fit one of over half its depth in a hybrid. No value is the fit's. It also picked saddles to converge, where their assumed heights made a hybrid's way across seem too low or too high. A step's free energy is never taken as lower than that of either end. Where unconverged minima more than halved D in that way, the weightiest were converged too. A missed hop would make D too low, and a missed deeper site too high. A real film also has rarer and deeper sites than one cell, and other defects that trap, so fewer defects should move more slowly there. A formation energy has the Fermi level at the same method's conduction edge, with the atoms at rest, counts O from ½O₂ and H from ½H₂, and has Kumagai and Oba's correction for a charge's images, as the mean over the cell's converged structures at that charge. The level is the Fermi level at which the lowest forms that were found at the two charges tie, wherever they lie in the cell. It's counted from that edge, so one in the gap is negative. D at the edge is for the Fermi level at the conduction edge, if the proton freely becomes the cell's lowest hydride or, where that was searched, its lowest hydroxyl beside two trapped electrons, which are assumed not to move. It counts H's own three modes in each. A hydride can in fact hop, which may raise it by several decades where the (+1/−1) level is in the gap, while a lower form at −1 would lower it. In, Ga and Zn count as bonded to O within 2.65, 2.35 and 2.5 Å, and to H within 2.45, 2.2 and 2.25. A bond to O is broken or made if it passes that by 0.15 Å on both sides.", "film's_making": "The film is modelled by 7 cubic, periodic and stoichiometric cells of 156 atoms, with no surface and no hydrogen of their own. A learned potential cooled each from a melt, at 30 K/ps from 1,900 to 700 K, at no pressure. Most compositions were cooled more slowly, but those like this one then tend to crystallise. 1 more of this film's cells was dropped for beginning to crystallise. r²SCAN relaxed the cells to zero pressure, though a cube keeps a shear stress of about 1 GPa, and aged them: it put a vacancy (neutral, and +2) or a proton at each O, or a hydride beside each metal atom, relaxed, undid that and relaxed again, and kept any form that was over 0.04 eV lower with no O–O or metal–metal bond. A wider search can still find lower ones. A sputtered or ALD film isn't made so, and its structure may differ.", "known_errors": "In six cells of different compositions, r²SCAN's search went on with more starts at every O and about 70% more hops, but within its limits on which minima it pairs. That moved the barrier by at most 0.04 eV (3%), and D at 300 °C by at most 0.4 of a decade. An anneal by a learned potential, of 32 ps at up to 900 K, then led to a deeper site in two, by 0.12 and 0.18 eV (9 and 15% of the barrier, and about a decade in D), or in all six, by up to 0.5, if changes that span the cell count. In 14 cells the lowest site and the two weightiest saddles were converged again in a cell eight times as large, in r²SCAN at the lower cutoff and with no new search. The heights of 27 saddles moved by 0.12 eV (root mean square; 9% of the mean barrier), and by up to 0.3, while 1 didn't converge. None of those cells was of lowered density. Some of a site's depth in a hybrid may be a gain of the film's that r²SCAN lacks. The remaining tests were of single hops in such films. At the full cutoff and with opposite finite differences, 12 hops' r²SCAN prefactors moved by 0.08 of a decade (root mean square; 20%), but the harmonic approximation itself wasn't tested. At the same structures, 31 r²SCAN barriers differed in VASP by 0.05 eV (root mean square; 6%). Against the RPA at the same structures, 36 barriers of defects with H were on average 12% lower in r²SCAN, and 7 to 8% in HSE06 and DD-PBE0, while HISS's scattered by 12%. For 24 of bare vacancies, the root mean square difference was 5% in HSE06 and DD-PBE0, 10% in r²SCAN and 14% in HISS.", "lab_check": "For H⁺ in crystalline In₂O₃, HSE06's diffusivity at 450 °C was 6 times the measured one, within our bar of 30 times, but its activation energy was 44% (0.21 eV) too high, which misses our bar of 25%. In amorphous InGaZnO₄, HSE06's diffusivity (a geometric mean of eight cells) was off from four measured ones by a factor of 12 (from the logarithms' root mean square), within the bar of 30, being about 12 times too low at 100 °C and 19 times too high at 400. Its activation energy was 54% (0.44 eV) over the slope through those four, which misses the bar of 25%, and the other methods' were 46 to 68% over. The search was widened after the first comparison, in which HSE06 had a factor of 14 and 61%. The four are from one study, by way of a later paper's figure, of films rich in H whose ratio we took to be 1:1:1, and don't lie on one line: deuterium's slope up to 200 °C is 0.89 eV, and H's from 300 °C is 1.29. In crystalline ZnO, where we set no bar as measured slopes disagree, HSE06's diffusivity at 300 °C was about 85 times two measured ones, which traps may lower. Models of films' anneals and transistors' drift that were built on like calculations have missed their tests against measurements.", "cell": {"name": "cell 7", "atoms": "Ga24 Zn48 O84", "side_Å": 12.62, "film's_density_g/cm³": 5.14, "defects_per_cm³": "5e+20"}, "search": "384 relaxations and 369 tried hops (9 of them in the last stage) gave 352 minima and 273 saddles that were kept. Of those, 7 sites and 13 tops were converged at 540 eV and kept, which in r²SCAN at 300 °C have 100% of the defect's time and 60% of the resistance. The main ones are given.", "lowest_sites": [{"site": "O 106 (GaZn2)", "hydrogen": [{"nearest_O_Å": 1.004, "next_O_Å": 1.64, "between_those_O_Å": 2.62, "nearest_O's_metals": "Zn at 1.90 Å (4 O), Zn at 1.94 Å (4 O), Zn at 2.22 Å (4 O)", "Bader_charge_e": 0.64}], "film's_change": {"furthest_move": "Ga by 1.60 Å", "move_over_0.5_Å": "1 Ga, 2 Zn and 1 O", "bonds_broken": "2 Ga–O and 1 Zn–O", "bonds_made": "2 Ga–O and 2 Zn–O"}, "over_the_lowest_eV": {"r²SCAN": 0.0, "HSE06": 0.0, "DD-PBE0": 0.0, "HISS": 0.0, "HSE06, relaxed": 0.0}, "share_of_the_defect's_time_in_r²SCAN": {"100 °C": "99%", "400 °C": "93%"}}, {"site": "O 106 (GaZn2)", "hydrogen": [{"nearest_O_Å": 1.013, "next_O_Å": 1.59, "between_those_O_Å": 2.59, "nearest_O's_metals": "Zn at 1.90 Å (4 O), Zn at 1.94 Å (4 O), Zn at 2.21 Å (4 O)", "Bader_charge_e": 0.65}], "film's_change": {"furthest_move": "Ga by 1.58 Å", "move_over_0.5_Å": "1 Ga, 3 O and 4 Zn", "bonds_broken": "2 Ga–O and 3 Zn–O", "bonds_made": "2 Ga–O and 6 Zn–O"}, "over_the_lowest_eV": {"r²SCAN": 0.13, "HSE06": 0.16, "DD-PBE0": 0.17, "HISS": 0.24, "HSE06, relaxed": 0.16}, "share_of_the_defect's_time_in_r²SCAN": {"100 °C": "1%", "400 °C": "3%"}}], "lowest_way_across_in_r²SCAN": {"steps": 18, "sites": "O 109 (GaZn2), O 78 (GaZn2), O 110 (GaZn3), O 94 (GaZn2), O 98 (GaZn2), O 89 (GaZn3), O 120 (Zn3), O 82 (GaZn2), O 109 (GaZn2)"}, "limiting_steps": [{"step": "the proton moves to another O", "top": "a saddle", "sites": ["GaZn2", "Ga2Zn2"], "H_moves_Å": 1.77, "film's_change": {"furthest_move": "Zn by 0.67 Å", "move_over_0.5_Å": "1 Zn", "bonds_broken": "3 Zn–O"}, "hydrogen": [{"nearest_O_Å": 1.211, "next_O_Å": 1.22, "between_those_O_Å": 2.42, "nearest_O's_metals": "Ga at 1.86 Å (4 O), Zn at 2.20 Å (4 O), Zn at 2.25 Å (4 O)", "Bader_charge_e": 0.6}], "atoms_within_3.5_Å_of_the_moving_H_xyz": "H 0.00 0.00 0.00; O 0.17 1.08 0.52; O 0.05 -1.04 -0.64; Zn 1.94 -0.17 -0.08; Ga -1.20 0.80 1.74; Ga -1.20 -0.41 -1.94; O -2.55 0.14 -0.81; O -1.93 -0.87 1.86; Zn 0.66 -2.82 -0.01; O 2.32 -0.52 1.70; O 2.60 -0.06 -1.84; Zn 0.98 2.53 1.97; O -0.35 0.70 -3.28; O 0.01 1.30 3.18; Zn 1.56 1.33 -2.76; O -1.48 2.61 -1.78", "imaginary_wavenumber_cm⁻¹": 799, "over_the_lowest_site_eV": {"r²SCAN": 1.54, "HSE06": 1.59, "DD-PBE0": 1.61, "HISS": 1.63, "HSE06, relaxed": 1.6}, "prefactor_from_r²SCAN's_lowest_site_THz": {"100 °C": 410.0, "200 °C": 200.0, "300 °C": 130.0, "400 °C": 100.0}, "share_of_the_network's_resistance_in_r²SCAN": {"100 °C": "23%", "400 °C": "13%"}, "sets_the_barrier_in": ["HISS"]}, {"step": "the proton turns on its O", "top": "a saddle", "sites": ["GaZn2"], "H_moves_Å": 2.54, "film's_change": {"furthest_move": "O by 1.65 Å", "move_over_0.5_Å": "3 O and 1 Ga", "bonds_broken": "3 Zn–O", "bonds_made": "4 Ga–O and 1 Zn–O"}, "hydrogen": [{"nearest_O_Å": 0.991, "next_O_Å": 1.64, "between_those_O_Å": 2.6, "nearest_O's_metals": "Ga at 1.90 Å (4 O), Zn at 2.06 Å (4 O)", "Bader_charge_e": 0.58}], "atoms_within_3.5_Å_of_the_moving_H_xyz": "H 0.00 0.00 0.00; O 0.13 0.93 -0.31; O -0.16 -1.62 0.09; Zn 1.76 -0.84 0.62; Zn -1.24 0.47 -1.77; Zn -1.91 -0.95 0.72; Ga 0.89 2.09 0.99; O -2.64 0.45 -0.41; O 1.96 0.79 1.79; Ga -0.28 -2.39 -1.58; O -0.48 -0.99 -2.77; O -1.37 -0.80 2.61; O 3.07 -1.21 -0.66; O -0.72 2.31 -2.40; O -0.34 2.47 2.36; O 1.75 2.97 -0.52; Ga 1.21 2.40 -2.24", "imaginary_wavenumber_cm⁻¹": 49, "over_the_lowest_site_eV": {"r²SCAN": 1.35, "HSE06": 1.4, "DD-PBE0": 1.42, "HISS": 1.51, "HSE06, relaxed": 1.41}, "prefactor_from_r²SCAN's_lowest_site_THz": {"100 °C": 1.2, "200 °C": 1.2, "300 °C": 1.2, "400 °C": 1.2}, "share_of_the_network's_resistance_in_r²SCAN": {"100 °C": "15%", "400 °C": "7%"}, "sets_the_barrier_in": ["r²SCAN"]}, {"step": "the proton moves to another O", "top": "a saddle", "sites": ["Zn3", "GaZn2"], "H_moves_Å": 3.07, "film's_change": {"furthest_move": "Zn by 0.67 Å", "move_over_0.5_Å": "1 Zn and 2 O", "bonds_broken": "2 Zn–O", "bonds_made": "1 Zn–O"}, "hydrogen": [{"nearest_O_Å": 1.214, "next_O_Å": 1.23, "between_those_O_Å": 2.45, "nearest_O's_metals": "Ga at 1.86 Å (4 O), Zn at 1.89 Å (4 O)", "Bader_charge_e": 0.61}], "atoms_within_3.5_Å_of_the_moving_H_xyz": "H 0.00 0.00 0.00; O 0.60 0.83 0.65; O -0.61 -0.80 -0.71; Zn -0.40 0.76 -1.83; Zn 1.14 -0.46 1.91; Zn -1.82 -1.32 0.71; O 1.53 0.89 -2.15; O -0.29 -2.16 1.77; Ga 0.54 2.50 1.48; O -1.75 2.11 -1.47; Zn -0.69 -2.38 -2.03; O -3.12 0.20 0.80; Zn 2.22 -0.90 -2.26", "imaginary_wavenumber_cm⁻¹": 929, "over_the_lowest_site_eV": {"r²SCAN": 1.56, "HSE06": 1.67, "DD-PBE0": 1.7, "HISS": 1.78, "HSE06, relaxed": 1.67}, "prefactor_from_r²SCAN's_lowest_site_THz": {"100 °C": 440.0, "200 °C": 160.0, "300 °C": 91.0, "400 °C": 63.0}, "share_of_the_network's_resistance_in_r²SCAN": {"100 °C": "12%", "400 °C": "6%"}}, {"step": "the proton moves to another O", "top": "a saddle", "sites": ["GaZn2", "GaZn2"], "film's_change": {"furthest_move": "Zn by 0.92 Å", "move_over_0.5_Å": "2 Zn, 1 O and 1 Ga", "bonds_broken": "2 Zn–O", "bonds_made": "2 Ga–O and 2 Zn–O"}, "hydrogen": [{"nearest_O_Å": 1.163, "next_O_Å": 1.25, "between_those_O_Å": 2.4, "nearest_O's_metals": "Ga at 1.87 Å (5 O), Zn at 1.98 Å (3 O), Zn at 2.03 Å (4 O)", "Bader_charge_e": 0.62}], "atoms_within_3.5_Å_of_the_moving_H_xyz": "H 0.00 0.00 0.00; O 0.23 1.08 -0.36; O -0.50 -1.12 0.24; Zn -1.72 1.19 -0.06; Ga 0.73 -1.99 -0.85; Ga 1.70 1.93 0.42; O 1.42 -0.67 -2.12; O 2.14 0.20 1.63; Zn 0.90 1.34 -2.26; Ga 0.78 -0.43 2.79; O -2.72 0.27 -1.36; Zn -1.31 -2.35 1.54; O -1.61 2.50 1.34; O -0.60 0.70 3.15; O 1.98 -2.61 0.30", "imaginary_wavenumber_cm⁻¹": 549, "over_the_lowest_site_eV": {"r²SCAN": 1.3, "HSE06": 1.42, "DD-PBE0": 1.49, "HISS": 1.72}, "prefactor_from_r²SCAN's_lowest_site_THz": {"100 °C": 510.0, "200 °C": 200.0, "300 °C": 120.0, "400 °C": 80.0}, "share_of_the_network's_resistance_in_r²SCAN": {"100 °C": "0%", "400 °C": "1%"}, "sets_the_barrier_in": ["HSE06", "DD-PBE0", "HSE06, relaxed"]}], "long-range_barrier_eV": {"r²SCAN": 1.35, "HSE06": 1.42, "DD-PBE0": 1.49, "HISS": 1.63}, "its_range_across_methods": {"eV": 0.28, "percent_of_their_mean": 19}, "that_barrier_plus_the_lowest_site's_formation_energy_eV": {"r²SCAN": 0.23, "HSE06": 0.5, "DD-PBE0": 1.05, "HISS": 1.0, "HSE06, relaxed": 0.53}, "level_(+1/−1)_between_the_lowest_forms,_with_H⁻_alone_at_−1,_from_the_conduction_edge_eV": {"r²SCAN": 0.67, "HSE06": 0.48, "DD-PBE0": -0.03, "HISS": 0.11, "HSE06, relaxed": 0.46}, "that_level_with_the_lower_of_H⁻_and_a_hydroxyl_beside_two_trapped_electrons_eV": {"r²SCAN": 0.67, "HSE06": 0.48, "DD-PBE0": -0.03, "HISS": 0.11, "HSE06, relaxed": 0.46}, "methods_agree_on_that_one's_sign": false, "diffusivity": {"100 °C": {"log10_of_D_in_cm²/s": {"r²SCAN": -19.8, "HSE06": -20.7, "DD-PBE0": -20.8, "HISS": -21.9, "HSE06, relaxed": -20.7}, "range_in_decades": 2.1, "log10_of_D_at_the_edge": {"r²SCAN": -19.8, "HSE06": -20.7, "DD-PBE0": -23.3, "HISS": -21.9, "HSE06, relaxed": -20.7}, "proton's_over_deuteron's_in_r²SCAN": 1.5}, "200 °C": {"log10_of_D_in_cm²/s": {"r²SCAN": -15.8, "HSE06": -16.5, "DD-PBE0": -16.7, "HISS": -17.6, "HSE06, relaxed": -16.6}, "range_in_decades": 1.7, "log10_of_D_at_the_edge": {"r²SCAN": -15.8, "HSE06": -16.5, "DD-PBE0": -18.7, "HISS": -17.6, "HSE06, relaxed": -16.6}, "proton's_over_deuteron's_in_r²SCAN": 1.5}, "300 °C": {"log10_of_D_in_cm²/s": {"r²SCAN": -13.2, "HSE06": -13.9, "DD-PBE0": -14.0, "HISS": -14.7, "HSE06, relaxed": -13.9}, "range_in_decades": 1.5, "log10_of_D_at_the_edge": {"r²SCAN": -13.2, "HSE06": -13.9, "HISS": -14.8, "HSE06, relaxed": -13.9}, "proton's_over_deuteron's_in_r²SCAN": 1.5}, "400 °C": {"log10_of_D_in_cm²/s": {"r²SCAN": -11.4, "HSE06": -12.0, "DD-PBE0": -12.1, "HISS": -12.7, "HSE06, relaxed": -12.0}, "range_in_decades": 1.3, "log10_of_D_at_the_edge": {"r²SCAN": -11.4, "HSE06": -12.0, "DD-PBE0": -13.6, "HISS": -12.8, "HSE06, relaxed": -12.0}, "proton's_over_deuteron's_in_r²SCAN": 1.4}}, "Arrhenius_fit_of_D": {"activation_energy_eV": {"r²SCAN": 1.39, "HSE06": 1.44, "HISS": 1.52}, "log10_of_D0_in_cm²/s": {"r²SCAN": -1.0, "HSE06": -1.2, "DD-PBE0": -1.3, "HISS": -1.3, "HSE06, relaxed": -1.1}}, "notes": ["The defect was undone at 43 minima of charge +1, and the film gained under 0.05 eV at each.", "At 1 of the converged sites and tops the run in relaxed HSE06 failed or moved away, so the HSE06 single point stands in, plus the others' mean change on relaxing.", "At 1 of the sites and tops that matter the run at the full cutoff failed or moved away, so the search's energy stands in."], "run_times": ["rough r²SCAN relaxations of a search, in our DFT code, 49 runs (156 atoms): 7 to 18 s each on one H200.", "rough r²SCAN searches for saddles, from guesses or nudged elastic bands, with their descents, in our DFT code, 119 runs (157 atoms): 24 to 98 s each on one H200.", "rough r²SCAN searches for saddles, from guesses or nudged elastic bands, with their descents, in our DFT code (157 atoms): 33 s on one H100.", "rough r²SCAN nudged elastic bands with twice the images, and their saddles and descents, in our DFT code, 2 runs (157 atoms): 69 to 86 s each on one H200.", "rough r²SCAN searches for saddles, from guesses or nudged elastic bands, with their descents, in our DFT code, 9 runs (157 atoms): 147 to 1,206 s each on 8 vCPUs (AMD EPYC, Intel Xeon).", "r²SCAN relaxation and single point, in our DFT code, 8 runs (157 atoms): 11 to 16 s each on one H200.", "single points in HSE06, DD-PBE0, HISS, with the search for lower states, in our DFT code, 18 runs (157 atoms): 34 to 59 s each on one H200.", "HSE06 relaxation and single point, in our DFT code, 8 runs (157 atoms): 18 to 29 s each on one H200.", "the whole cell's rough r²SCAN force constants, by finite differences, in our DFT code, 18 runs (157 atoms): 94 to 167 s each on one H200.", "r²SCAN saddle search and single point, in our DFT code, 11 runs (157 atoms): 12 to 31 s each on one H200.", "HSE06 saddle search and single point, in our DFT code, 11 runs (157 atoms): 19 to 25 s each on one H200.", "single points in HSE06, DD-PBE0, HISS, with the search for lower states, in our DFT code, 3 runs (157 atoms): 37 to 39 s each on one H100.", "the molecule H₂ in each method, in our DFT code (2 atoms): 42 s on one H200.", "r²SCAN saddle search and single point, in our DFT code, 2 runs (157 atoms): 184 to 200 s each on 8 vCPUs (AMD EPYC).", "HSE06 saddle search and single point, in our DFT code, 2 runs (157 atoms): 25 to 27 s each on one H100.", "the whole cell's rough r²SCAN force constants, by finite differences, in our DFT code, 2 runs (157 atoms): 117 to 125 s each on one H100."]}